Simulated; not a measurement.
{"formula": "Sm2O3", "space_group": "C2/m", "property": "electric field gradients and quadrupole couplings", "method": {"name": "r²SCAN", "program": "our DFT code", "known_error": "In our tests on 74 crystals, 83 quadrupole couplings of various elements lay typically 10% from the measured ones, and within 25% four times in five, though small ones can be far off."}, "notes": ["The gradients are for atoms at rest. Vzz is the tensor's principal value of largest size. A coupling is the size of eQVzz/h, for the isotope's tabulated quadrupole moment Q (Stone, IAEA, INDC(NDS)-0833, 2021). A site's number counts its element's sites in the structure's order.", "Any hyperfine field from the 4f moments of Sm is left out.", "The remaining notes are on the crystal's structure and ground state.", "A real form can lie above another if it is made at high pressure or temperature. DFT can also misrank two forms, as r²SCAN puts rutile above anatase, and hcp Co above bcc.", "Sm is calculated as trivalent, with its 4f electrons held in the core, so their moment and levels are left out. Its PAW file is pslibrary's, regenerated with an added f projector that was set by agreement with VASP.", "Sm's empty 4f level may really lie below the conduction band, and narrow the gap.", "The gap in r²SCAN is usually too narrow, unless a real 4f level lies inside it."], "caution": "The crystal's structure or ground state is in some doubt; see the notes after the results.", "values": {"sites": {"Sm1": {"Vzz_1e21_V_per_m2": null}, "Sm2": {"Vzz_1e21_V_per_m2": null}, "Sm3": {"Vzz_1e21_V_per_m2": null}, "O1": {"Vzz_1e21_V_per_m2": -1.62, "asymmetry": 0.33, "Vzz_axis": "at 47° to its shortest bond (to Sm)", "isotope": "17O", "quadrupole_coupling_size_MHz": 1.0, "highest_NQR_line_MHz": 0.294}, "O2": {"Vzz_1e21_V_per_m2": 0.74, "asymmetry": 0.78, "Vzz_axis": "towards a neighbouring Sm", "isotope": "17O", "quadrupole_coupling_size_MHz": 0.455, "highest_NQR_line_MHz": 0.125}, "O3": {"Vzz_1e21_V_per_m2": 2.01, "asymmetry": 0.75, "Vzz_axis": "at 90° to its shortest bond (to Sm)", "isotope": "17O", "quadrupole_coupling_size_MHz": 1.24, "highest_NQR_line_MHz": 0.342}, "O4": {"Vzz_1e21_V_per_m2": -1.16, "asymmetry": 0.22, "Vzz_axis": "at 15° to its shortest bond (to Sm)", "isotope": "17O", "quadrupole_coupling_size_MHz": 0.716, "highest_NQR_line_MHz": 0.213}, "O5": {"Vzz_1e21_V_per_m2": -2.74, "asymmetry": 0.46, "Vzz_axis": "towards a neighbouring Sm", "isotope": "17O", "quadrupole_coupling_size_MHz": 1.7, "highest_NQR_line_MHz": 0.491}}}, "structure": {"cell": {"a": 14.229, "b": 3.614, "c": 8.856, "beta": 99.91}, "sites": [["Sm", "4i", 0.1348, 0, 0.4879], ["Sm", "4i", 0.1904, 0, 0.1377], ["Sm", "4i", 0.4663, 0, 0.188], ["O", "2a", 0, 0, 0], ["O", "4i", 0.027, 0, 0.6558], ["O", "4i", 0.2964, 0, 0.3743], ["O", "4i", 0.3248, 0, 0.0279], ["O", "4i", 0.3712, 0, 0.7155]], "relaxed_in": "r²SCAN", "starting_structure": "a measured one from the Crystallography Open Database"}, "ground_state": {"method": "r²SCAN", "program": "our DFT code", "energy_above_hull_meV_per_atom": 14, "magnetic_order_without_4f_moments": "none"}, "notes_on_the_results": {"notes": ["In 10²¹ V/m², Vzz comes out as +3.56 (asymmetry 0.15) at Sm1, +12.8 (asymmetry 0.52) at Sm2 and +23.3 (asymmetry 0.78) at Sm3. That isn't given as a value, since the 4f electrons are frozen as a round shell, which leaves out their own gradient.", "By Löwdin's projections, O1's p orbital along the axis of Vzz holds 1.70 electrons, and the two across it 1.67 each on average; O3's p orbital along the axis of Vzz holds 1.66 electrons, and the two across it 1.67 each on average; O5's p orbital along the axis of Vzz holds 1.71 electrons, and the two across it 1.65 each on average. These counts move charge from anions to cations, so they compare only between sites with like neighbours, and to about 0.03 electron. In our tests an imbalance of under 0.2 electron followed the gradient poorly.", "The remaining notes are on the crystal's structure and ground state.", "The crystal lies 14 meV per atom above another structure of this formula, a measured one (COD 1537836) in space group Ia-3."]}, "run_times": {"this_property": ["Our DFT code, r²SCAN single point with electric field gradients (15 atoms, 200 k-points): 7 s on 16 vCPUs (AMD EPYC).", "Our DFT code, r²SCAN single point (15 atoms, 200 k-points): 9 s on 16 vCPUs (AMD EPYC).", "Together these used 4.3 vCPU-minutes."]}}